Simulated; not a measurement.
{"film": "amorphous InGaZnO₄ of low density (5.53 g/cm³)", "defect": "one added H", "method": "Plane-wave PAW DFT in VASP 6.6.1, with the potentials In_d, Ga_d_GW, Zn, O and H, at 450 eV, in a periodic amorphous cell of about 72 metal atoms, made self-consistent at the one k-point (¼, ¼, ¼). Each run begins with a rough one in PBEsol, which in a charged cell gives a BRMIX warning, as it starts from neutral atoms. Every run is a single point at a structure that r²SCAN relaxed in our DFT code, in a cell that a learned potential had quenched. A defect's structure is a minimum from a search about one site. It needn't be the lowest there, nor its charge the stable one. The cell has one defect for about 100 O, and a uniform background cancels any charge. Its O are matched to the perfect film's by the least movement, which also names any vacant site, and a distance from the defect is from the nearest of that site and its H. r²SCAN and LAK are meta-GGAs, and HSE06 is a screened hybrid. A shift is a core electron's binding energy, as XPS sees it, less its element's mean in the perfect cell. An initial-state shift has no hole, and is that of the depth of r²SCAN's 1s level, for the metals too. A shift with the hole comes from the cost in total energy of taking an electron from one atom's O 1s, In 3d, Ga 2p or Zn 2p shell and out of the cell, while the valence electrons relax, without spin, and the atoms and the other core electrons are held. That cost less the 1s level's depth is set against its mean over eight O, or two atoms of that metal, drawn at random from the perfect cell, and the difference is added to the initial-state shift. A defect's cell is aligned with the perfect one on the levels of the half of the atoms that lie furthest from the defect. The atoms described are any hydroxyl's O, the nearest metal to any H on metal and, where electrons are trapped, the nearby metal or pair of metals whose spheres gain most s electrons in r²SCAN. Beside an H, those must also match the metals that hold the electrons in our DFT code. If that leaves no O or no metal, the most changed one is added, which is that within 4 Å whose 1s level the defect moves most, up or down. In, Ga and Zn count as bonded to O within 2.65, 2.35 and 2.5 Å, and to H within 2.45, 2.2 and 2.25, and H to O within 1.3.", "film's_making": "The film is modelled by 8 cubic, periodic and stoichiometric cells of 168 atoms, with no surface and no hydrogen of their own. A learned potential cooled each from a melt, at 10 K/ps from 1,900 to 700 K, in a swollen box that it then released, which left it less dense, with wider voids. r²SCAN relaxed the cells to zero pressure, though a cube keeps a shear stress of about 1 GPa, and aged them: it put a vacancy (neutral, and +2) or a proton at each O, or a hydride beside each metal atom, relaxed, undid that and relaxed again, and kept any form that was over 0.04 eV lower with no O–O or metal–metal bond. A wider search can still find lower ones. A sputtered or ALD film isn't made so, and its structure may differ.", "known_errors": "An initial-state shift can have the wrong sign beside a defect: in our first 450 or so defects, r²SCAN's hole added 0.4 to 1.0 eV at a hydroxyl, and took 0.3 to 1.0 eV from a metal with trapped electrons, 0.2 ± 0.1 from a hydride's metal and 0.1 ± 0.2 from an O beside a vacancy. Beside a charged defect that was alone, with no free carriers, the shifts would be roughly 0.2 eV higher for each positive charge and lower for each negative one, which can be 100% of them, and that isn't added. The few drawn atoms leave the zero of the shifts with a hole unsure by about 0.04 eV, or 8% of a shift of 0.5 eV. In five defects' cells, a cutoff of 600 eV or four k-points moved r²SCAN's shifts by at most 0.01 eV, or 2% of their mean size. Between gases, such shifts were within about 5% of those of PySCF with all electrons, though each metal had only two or three gases. No larger cell was tried, and no second code has repeated a film.", "lab_check": "Against hydroxyls' measured O 1s shifts in eight crystalline hydroxides and oxyhydroxides, r²SCAN's were 14% (0.16 eV) off on average, mostly too small, which passes our bar of 25%. LAK's and HSE06's were 12% off. In amorphous InGaZnO₄, ZnGa₂O₄ and ZnAl₂O₄, seven separations of O 1s from a metal's line, less the same in that metal's own oxide, were 92% (0.23 eV) off in r²SCAN, which misses that bar, though the sources themselves scatter by 0.1 to 0.3 eV. The shifts of metal–metal bonds in GaSe and InSe had the right sign and were 33% too small, but are too few for a test. No shift at a vacancy or a hydride was checked.", "series": "XPS shifts: added H atoms in amorphous InGaZnO₄ of low density (5.53 g/cm³)", "cell": {"name": "cell 8, site 88", "atoms_with_no_defect": "In24 Ga24 Zn24 O96", "side_Å": 13.19, "film's_density_g/cm³": 5.53}, "charge": "−1", "hydrogen_is": "a hydroxyl", "atoms_within_4_Å_of_the_defect_or_described_below,_by_their_numbers_in_this_cell,_xyz_in_Å": "H 168: 0.00 0.00 0.00; O 122: 0.47 0.73 -0.45; O 140: 0.03 -1.45 1.20; Zn 65: 0.49 0.05 2.27; O 77: -1.72 1.39 1.01; In 9: -1.05 2.18 -0.77; In 18: 1.59 -0.18 -2.06; In 5: 1.95 -2.19 0.72; O 125: 1.30 -2.28 -1.52; O 89: -0.37 -0.09 -3.13; O 157: 3.06 -0.60 -0.47; O 88: -2.64 1.06 -1.62; O 120: 2.39 -0.57 2.34; O 155: -2.01 -1.95 -1.95; Ga 44: -0.35 -2.69 -2.18; Ga 38: -2.15 -0.30 -2.75; O 114: 0.29 1.73 3.04; Zn 58: -1.35 -2.43 2.19; In 8: 3.50 0.88 1.01; O 145: 1.76 1.72 -2.82; In 10: -3.31 0.34 1.76; Zn 50: -1.28 2.59 2.42; In 11: 2.12 2.72 2.64", "about_this_form": ["Its H is bonded as at charge +1, and metals nearby trap the two further electrons. Except in Ga-rich films with no In, such forms nearly always lie over their site's form at +1 in HSE06, even with the Fermi level at the conduction edge.", "The film doesn't go back once this defect is undone, so its changes include a lasting rearrangement."], "atoms": [{"line": "O 1s of atom 122", "is": "a hydroxyl's O", "neighbours_(and_how_many_O_each_metal_has)": "In at 2.13 Å (5 O), In at 2.16 Å (6 O); H at 0.982 Å", "from_the_defect_Å": 0.98, "in_the_perfect_film": "Zn at 2.01 Å (4 O), In at 2.07 Å (4 O), In at 2.11 Å (5 O)", "moved_from_there_Å": 2.85, "initial-state_shift_in_r²SCAN_eV": -0.02, "of_which_the_change_from_the_perfect_film_eV": 0.24, "shift_with_the_hole_eV": {"r²SCAN": 0.48, "LAK": 0.6, "HSE06": 0.48}}, {"line": "In 3d of atom 8", "is": "a metal with a share of the trapped electrons", "neighbours": "O at 2.13, 2.18, 2.24 and 2.26 Å; nearest metal In at 2.81 Å", "from_the_defect_Å": 3.74, "in_the_perfect_film": "O at 2.10, 2.11, 2.12, 2.13 and 2.22 Å; nearest metal In at 3.27 Å", "moved_from_there_Å": 0.15, "s_electrons_gained_in_r²SCAN": 0.11, "initial-state_shift_in_r²SCAN_eV": 0.16, "of_which_the_change_from_the_perfect_film_eV": 0.23, "shift_with_the_hole_eV": {"r²SCAN": -0.4, "LAK": -0.41, "HSE06": -0.44}}, {"line": "In 3d of atom 11", "is": "a metal with a share of the trapped electrons", "neighbours": "O at 2.08, 2.09 and 2.13 Å; nearest metal In at 2.81 Å", "from_the_defect_Å": 4.34, "in_the_perfect_film": "O at 2.02, 2.04, 2.07 and 2.07 Å; nearest metal Zn at 3.15 Å", "moved_from_there_Å": 0.38, "s_electrons_gained_in_r²SCAN": 0.1, "initial-state_shift_in_r²SCAN_eV": -0.1, "of_which_the_change_from_the_perfect_film_eV": 0.17, "shift_with_the_hole_eV": {"r²SCAN": -0.65, "LAK": -0.69, "HSE06": -0.68}}], "other_atoms_within_4_Å": {"columns": "the atom (and its neighbours), its distance from the defect in Å, its initial-state shift in r²SCAN, and the change in that from the perfect film, in eV", "rows": ["O 140 (InZn2) 1.88 -0.47 -0.08", "Zn 65 (3 O) 2.33 0.30 -0.06", "O 77 (In2Zn) 2.43 -0.69 -0.62", "In 9 (5 O) 2.54 -0.12 -0.51", "In 18 (6 O, was 5 O) 2.61 -0.78 -0.54", "In 5 (6 O) 3.02 0.26 -0.11", "O 125 (In3Ga) 3.03 0.04 -0.19", "O 89 (In2Ga) 3.16 -0.63 -0.38", "O 157 (In3Zn) 3.16 0.07 -0.33", "O 88 (InGa2) 3.27 -0.12 -0.18", "O 120 (In3Zn) 3.40 -0.49 -0.13", "O 155 (Ga2Zn) 3.41 0.11 -0.04", "Ga 44 (4 O) 3.48 0.15 -0.07", "Ga 38 (4 O) 3.50 -0.53 -0.16", "O 114 (InZn2) 3.51 -0.67 -0.31", "Zn 58 (4 O) 3.54 -0.64 -0.07", "O 145 (In3) 3.74 -0.87 -0.35", "In 10 (5 O) 3.77 -0.02 -0.42", "Zn 50 (4 O) 3.77 -0.03 -0.29"]}, "initial-state_shifts_in_r²SCAN_of_the_cell's_95_O_other_than_a_hydroxyl's": {"mean_change_from_the_perfect_film_of_the_10_within_4_Å_eV": -0.26, "greatest_eV": {"here": 0.82, "at_the_same_sites_in_the_perfect_film": 1.15}, "number_over_+0.8_eV": {"here": 1, "at_the_same_sites_in_the_perfect_film": 2}}, "rough_addition_to_the_shifts_beside_the_defect_if_it_were_alone,_with_no_background_or_free_carriers,_as_a_point_charge_in_the_film's_calculated_static_permittivity_eV": -0.23, "mean_seconds_for_one_hole_on_16_vCPUs,_with_the_last_two_starting_from_r²SCAN's_orbitals": {"the start in PBEsol": 278, "r²SCAN": 379, "LAK": 552, "HSE06": 2601}, "run_times": ["r²SCAN ground state, with core levels and field gradients, in VASP, 2 runs (168 to 169 atoms): 530 to 925 s each on 16 vCPUs (AMD EPYC, Intel Xeon).", "single points with a core hole in r²SCAN, then LAK, then HSE06, in VASP, 3 runs (169 atoms): 2,891 to 4,376 s each on 16 vCPUs (AMD EPYC, Intel Xeon).", "LAK ground state, with core levels and field gradients, in VASP (169 atoms): 896 s on 16 vCPUs (AMD EPYC).", "HSE06 ground state, with core levels and field gradients, in VASP (169 atoms): 4,785 s on 16 vCPUs (AMD EPYC)."]}